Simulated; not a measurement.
{"material": "amorphous Si₂₇Ge₁₃Te₆₀", "family": "selector and phase-change alloys", "design": {"base": "Te", "second": "Si", "second_percent": 27, "third": "Ge", "third_percent": 13, "fourth": null, "fourth_percent": 0}, "nominal_atomic_percent": {"Ge": 13.0, "Si": 27.0, "Te": 60.0}, "method": "One cell of this glass, which learned potentials quenched from the melt and DFT then relaxed. One cell's values scatter about the glass's. The melts were cooled under a load, which was chosen to bring six trial glasses near their measured densities. So fast a quench leaves more disorder than a real glass has, and the composition may really crystallise or unmix. VASP then calculated the cells in r²SCAN+rVV10 at one k-point, without spin. A cell counts as relaxed if no force is over 0.15 eV/Å. A learned potential proposes how the ions follow a strain or a field, and directions in which it slides are pinned. That can leave one cell's modulus a fifth too high. The moduli are Voigt's averages, an upper bound. Neighbours are counted within 0.4 Å of the sum of their covalent radii but not across four-membered rings, and their means are over the atoms. The mean bond length averages each kind of bond's median. The formation energy is from the elements' crystals and molecules, whose runs had their own cutoff and k-meshes, with no correction. The electrons' responses are plain r²SCAN's. The spectrum is of independent electrons on a finer mesh, with the empty bands raised by HSE06's shift. Tauc's line is fitted where α is 100,000 to 400,000 per cm. The index is at 1550 nm, from that spectrum alone. The index leaves out the defects' absorption, below the Tauc gap or under 0.25 eV in r²SCAN. A nearly gapless cell's index can be a fifth from the others'.", "check_against_measurements": {"summary": "Against measurements on chalcogenide films and glasses, this method's mean error, and its root-mean-square error in a change, were: density 3% low and 4% (32 cases, and 1 with no value); Young's modulus 14% low and 20% (32 cases); index 7% high and 11% (18 cases); dielectric constant κ 4% high and 24% (8 cases, and 2 with no value); Tauc gap 22% low and 29% (27 cases). Over amorphous materials of all sorts, they were 1% high and 2% for 50 bond lengths, and 1% high and 13% for 53 coordination numbers. Between like materials the Tauc gap did no better than predicting no change. There were too few cases to judge dielectric constant κ. No formation energy or thermal conductivity was compared.", "properties": {"density": {"bar": "met", "least_change_taken_as_resolved": "10%"}, "Young's modulus": {"bar": "missed, with an error in a change of 20%, against a bar of 13% and 44% for predicting no change", "least_change_taken_as_resolved": "22%"}, "refractive index": {"bar": "missed, with an error in a change of 11%, against a bar of 3.5% and 22% for predicting no change", "least_change_taken_as_resolved": "13%"}, "mean bond length": {"bar": "missed, with an error in a change of 2.7% among films, against a bar of 2% and 22% for predicting no change", "least_change_taken_as_resolved": "4%"}, "mean coordination number": {"bar": "missed, with an error in a change of 13% (15% among films), against a bar of 10% and 69% for predicting no change", "least_change_taken_as_resolved": "17%"}}, "failed": {"Tauc gap, between like materials": "an error in a change of 29%, against a bar of 9% and 24% for predicting no change"}}, "atoms_in_the_cell": {"Ge": 13, "Si": 27, "Te": 60}, "density_g_per_cm3": 4.613, "youngs_modulus_gpa": 21.968, "mean_coordination": 2.8, "mean_bond_length_angstrom": 2.57, "formation_energy_ev_per_atom": 0.034, "static_dielectric_constant": 13.511, "refractive_index": 3.274, "tauc_gap_ev": 0.953, "bulk_modulus_gpa": 16.607, "shear_modulus_gpa": 8.584, "electronic_dielectric_constant": 9.779, "hse06_gap_between_levels_at_gamma_ev": 0.955, "failures": [], "structure_from_the_learned_potential": {"cubic_cell_side_angstrom": 14.952, "positions_angstrom": {"Ge": [[8.884, 13.288, 12.928], [6.388, 5.372, 11.026], [4.478, 6.052, 1.928], [10.9, 12.304, 11.795], [4.926, 0.73, 6.048], [8.256, 5.633, 2.245], [13.61, 0.601, 3.805], [9.029, 0.792, 12.329], [10.095, 2.498, 4.24], [1.466, 5.18, 13.834], [12.272, 5.232, 2.448], [2.793, 4.588, 0.861], [12.261, 14.206, 0.695]], "Si": [[14.825, 1.012, 10.844], [8.764, 12.989, 5.411], [0.245, 3.377, 10.71], [10.111, 8.147, 0.242], [13.522, 10.044, 1.564], [6.255, 3.045, 3.974], [3.81, 2.697, 12.575], [12.562, 10.519, 8.775], [6.073, 5.418, 8.64], [5.958, 3.129, 11.783], [12.775, 0.164, 11.797], [0.94, 7.165, 1.873], [0.836, 12.818, 2.133], [4.997, 13.704, 13.029], [3.024, 6.241, 10.558], [4.456, 12.245, 0.747], [5.788, 3.197, 7.995], [14.557, 2.083, 7.129], [3.708, 0.429, 11.894], [1.316, 9.515, 9.314], [2.235, 4.269, 11.701], [5.88, 12.043, 6.126], [9.197, 7.244, 9.418], [3.547, 10.411, 7.421], [8.091, 10.453, 0.553], [11.056, 10.176, 10.554], [6.223, 1.806, 9.847]], "Te": [[13.099, 12.94, 13.235], [0.805, 1.78, 4.956], [8.801, 9.723, 9.49], [11.563, 14.0, 9.902], [0.797, 7.633, 14.301], [0.117, 0.052, 8.501], [10.384, 14.58, 4.389], [0.282, 4.236, 8.324], [11.998, 2.477, 2.319], [0.847, 4.72, 2.582], [13.978, 8.211, 3.218], [5.708, 9.543, 6.495], [3.556, 2.859, 7.013], [12.548, 4.982, 6.083], [3.246, 11.928, 13.519], [3.688, 2.299, 0.164], [3.567, 10.414, 9.946], [5.53, 5.44, 4.275], [12.26, 11.994, 2.64], [10.401, 5.661, 4.411], [3.113, 8.144, 2.748], [14.534, 12.332, 4.269], [9.226, 12.737, 0.562], [5.794, 14.324, 0.365], [3.202, 12.721, 2.912], [14.248, 3.783, 14.337], [11.324, 1.636, 13.241], [12.808, 8.424, 7.357], [9.222, 9.076, 2.39], [7.511, 2.449, 13.64], [4.794, 7.121, 12.136], [11.963, 12.2, 6.972], [6.847, 12.53, 3.855], [13.303, 4.569, 11.845], [6.472, 6.142, 0.303], [3.838, 6.467, 8.156], [4.56, 1.344, 3.434], [14.651, 11.352, 9.924], [10.406, 5.635, 0.306], [11.71, 6.63, 9.187], [12.097, 9.557, 14.488], [8.657, 1.146, 9.759], [4.482, 14.947, 9.552], [8.043, 6.359, 7.375], [3.511, 12.801, 6.587], [12.038, 2.315, 6.753], [8.549, 9.062, 13.436], [6.771, 12.37, 11.758], [0.617, 10.943, 0.448], [12.113, 8.134, 11.657], [1.425, 9.179, 6.812], [14.869, 0.106, 1.298], [8.126, 2.836, 2.285], [7.391, 2.311, 6.184], [1.358, 14.561, 12.338], [10.034, 10.786, 5.606], [8.891, 5.843, 11.503], [0.779, 7.432, 10.641], [7.523, 13.27, 7.621], [5.663, 10.059, 1.069]]}}, "structure_relaxed_by_dft": {"cubic_cell_side_angstrom": 14.991, "positions_angstrom": {"Ge": [[8.968, 13.242, 12.826], [6.315, 5.361, 11.182], [4.555, 6.08, 1.819], [10.978, 12.254, 11.679], [4.912, 0.698, 5.898], [8.388, 5.723, 2.214], [13.542, 0.661, 3.929], [9.063, 0.713, 12.314], [10.131, 2.562, 4.276], [1.48, 5.062, 13.882], [12.332, 5.295, 2.655], [2.86, 4.54, 0.862], [12.306, 14.162, 0.775]], "Si": [[14.87, 1.077, 10.951], [8.773, 13.15, 5.338], [0.167, 3.439, 10.751], [10.28, 8.224, 0.265], [13.596, 10.03, 1.683], [6.246, 3.172, 3.919], [3.744, 2.669, 12.532], [12.591, 10.554, 8.48], [6.056, 5.402, 8.767], [5.912, 3.078, 11.802], [12.835, 0.218, 11.949], [0.894, 7.077, 1.827], [0.848, 12.793, 2.31], [5.001, 13.749, 13.087], [2.941, 6.268, 10.617], [4.504, 12.23, 0.83], [5.772, 3.202, 7.99], [14.595, 2.123, 7.174], [3.701, 0.391, 11.887], [1.237, 9.563, 9.273], [2.183, 4.27, 11.687], [5.915, 12.153, 6.161], [9.307, 7.056, 9.617], [3.61, 10.418, 7.475], [8.216, 10.557, 0.555], [11.147, 10.172, 10.318], [6.258, 1.816, 9.845]], "Te": [[13.092, 12.961, 13.272], [0.812, 1.731, 5.016], [8.813, 9.555, 9.55], [11.649, 14.177, 9.985], [0.359, 7.355, 14.339], [0.158, 0.139, 8.599], [10.281, 14.721, 4.113], [0.259, 4.287, 8.331], [12.034, 2.499, 2.348], [1.0, 4.686, 2.691], [14.071, 8.151, 3.293], [5.853, 9.67, 6.604], [3.542, 2.774, 7.01], [12.519, 5.11, 6.284], [3.27, 11.943, 13.644], [3.636, 2.216, 0.07], [3.491, 10.416, 10.0], [5.521, 5.565, 4.234], [12.306, 11.956, 2.774], [10.416, 5.75, 4.531], [3.112, 8.219, 2.396], [14.53, 12.29, 4.426], [9.281, 12.888, 0.451], [5.808, 14.337, 0.395], [3.25, 12.659, 3.023], [14.496, 3.304, 14.146], [11.271, 1.646, 13.366], [12.999, 8.845, 6.764], [9.353, 9.182, 2.399], [7.382, 2.194, 13.644], [4.654, 7.066, 12.303], [11.736, 12.554, 7.118], [6.806, 12.649, 3.845], [13.268, 4.578, 11.98], [6.593, 6.249, 0.261], [3.843, 6.486, 8.261], [4.518, 1.509, 3.325], [14.603, 11.409, 9.8], [10.574, 5.695, 0.391], [11.777, 6.558, 9.38], [12.304, 9.573, 14.583], [8.716, 1.238, 9.777], [4.563, 14.925, 9.583], [8.104, 6.218, 7.562], [3.534, 12.837, 6.651], [12.082, 2.317, 6.733], [8.709, 9.155, 13.488], [6.756, 12.406, 11.757], [0.628, 10.971, 0.555], [12.165, 8.221, 11.593], [1.454, 9.276, 6.768], [14.909, 0.04, 1.459], [8.175, 2.948, 2.274], [7.319, 2.281, 6.134], [1.372, 14.533, 12.32], [10.052, 10.974, 5.607], [8.802, 5.711, 11.688], [0.703, 7.468, 10.606], [7.57, 13.484, 7.573], [5.786, 10.059, 1.043]]}}, "run_times": ["melt and quench on a learned NEP in LAMMPS, and an anneal on PET-MAD-S 1.6, 6 runs (100 atoms): 652 to 1,176 s each on 4 vCPUs (AMD EPYC, Intel Xeon).", "r²SCAN+rVV10 relaxation in VASP, 6 runs (100 atoms): 443 to 1,436 s each on 16 vCPUs (AMD EPYC, Intel Xeon).", "r²SCAN response to a field in VASP, 4 runs (100 atoms): 1,591 to 2,478 s each on 16 vCPUs (AMD EPYC, Intel Xeon).", "r²SCAN+rVV10 force constants in VASP, 4 runs (100 atoms): 317 to 738 s each on 16 vCPUs (AMD EPYC, Intel Xeon).", "r²SCAN+rVV10 elastic constants in VASP, 6 runs (100 atoms): 763 to 1,508 s each on 16 vCPUs (AMD EPYC, Intel Xeon).", "HSE06 levels in VASP, 4 runs (100 atoms): 114 to 139 s each on 16 vCPUs (AMD EPYC).", "r²SCAN optical spectrum in VASP, 4 runs (100 atoms): 470 to 736 s each on 16 vCPUs (AMD EPYC, Intel Xeon)."]}